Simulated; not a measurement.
{"property": "energy of a planar fault", "host": "GaAs", "host_structure": "zinc-blende", "fault": "intrinsic stacking fault on (1 1 1)", "condition": "−2% of biaxial strain", "series": ["The intrinsic stacking fault on (1 1 1) in zinc-blende GaAs, by biaxial strain"], "definition": "The energy is the excess over the perfect crystal, for each unit of the fault's area. The strain lies in the fault's plane, and the crystal is free along the normal.", "method": "r²SCAN, with plane waves and PAW, in a periodic cell of 28 atoms with no vacuum, and one fault in its 46 Å. The stacking defines the structure, so none was searched for. The atoms and the cell relaxed along the normal, keeping the threefold symmetry. The plane waves faded out smoothly about a cutoff of 390 eV, with Gaussian smearing of 0.01 eV, and energies are taken to zero width. It was relaxed on 7×7×1 k-points, and its energy is on 12×12×1. The DFT code's search for lower electronic states ran on each final structure, and included magnetic ones. HSE06, PBEsol and LDA repeated it as single points on r²SCAN's structures, at 300, 300 and 300 eV. The structures were scaled by 0.999 for PBEsol and 0.989 for LDA, which brings the pure host to that functional's own volume. HSE06 took the coarser mesh, and its energies add r²SCAN's change from that to the finer one. TASK gave band edges alone. There is no spin–orbit coupling, and no vibration or temperature. Neighbours are listed out to 2.99 Å, or to 1.22 times the nearest one's distance if that is more.", "known_errors": "Against measured intrinsic, I2 and single Shockley faults in 20 semiconductors, the median error was 10% (6 mJ/m²) in r²SCAN, 11% in HSE06, 18% in PBEsol and 29% in LDA. r²SCAN missed by a factor of 1.7 to 4.6 in ZnO, where it was low, and in GaN, InN, BeO, ZnS and ZnSe, where it was high. Other stackings' energies weren't checked. Cells half as long again moved 14 faults' energies by 1.2 mJ/m² (0.5%) on average, and at most by 9 (2.5%). The effect of strain or of carriers hasn't been checked against measurements.", "fault_energy_mJ_per_m2": {"r2SCAN": 39.2, "HSE06": 33.4, "PBEsol": 35.4, "LDA": 36.7}, "agreement": "The methods agree on the sign. They span 5.8, or 16% of their mean size.", "band_edges": {"about": "These are one-electron levels of the repeated cell, with no exciton. Each shift is from the perfect crystal's edge, aligned by the atoms' potentials midway between faults, and a narrowing over the gap means that the bands overlap. r²SCAN looked for the edges at the crystal's valleys and along lines of the plane's zone, and the other functionals took its best k-points, which are in the cell's first two reciprocal vectors. A share is a level's within 4 Å of a fault's middle, where 21% of the atoms lie. A level that the fault binds weakly or repels depends on the faults' spacing, and on the field that their steps of potential leave between them. A shift away from the gap comes from the repetition, and a lone fault has none. Against 12 measured falls of an exciton's energy at stacking faults, HSE06's narrowing had a median error of 23% (0.03 eV). It was within 15% for six of seven faults in 4H-SiC and 78% too large for the (4,1) fault, and 31 to 52% too small in GaN, ZnO and GaAs. Other boundaries' levels weren't checked. Cells half as long again moved five narrowings by 0.02 eV (14%) on average, and more than doubled 3C-SiC's, which is polar.", "HSE06": {"perfect_gap_eV": 1.505, "narrowing_eV": 0.016, "last_filled_level": {"shift_eV": 0.024, "share_near_a_fault": 0.45, "k_in_the_plane": [0.0, 0.0]}, "first_empty_level": {"shift_eV": 0.008, "share_near_a_fault": 0.19, "k_in_the_plane": [0.0, 0.0]}}, "r2SCAN": {"perfect_gap_eV": 1.093, "narrowing_eV": 0.013, "last_filled_level": {"shift_eV": 0.021, "share_near_a_fault": 0.43, "k_in_the_plane": [0.0, 0.0]}, "first_empty_level": {"shift_eV": 0.008, "share_near_a_fault": 0.19, "k_in_the_plane": [0.0, 0.0]}}, "TASK": {"perfect_gap_eV": 1.802, "narrowing_eV": 0.012, "last_filled_level": {"shift_eV": 0.018, "share_near_a_fault": 0.4, "k_in_the_plane": [0.0, 0.0]}, "first_empty_level": {"shift_eV": 0.007, "share_near_a_fault": 0.19, "k_in_the_plane": [0.0, 0.0]}}, "agreement_on_the_narrowing": "The methods agree on the sign. They span 0.004, or 29% of their mean size."}, "rise_in_an_electron's_potential_energy_across_the_fault_towards_the_cation_face_eV": {"r2SCAN": -0.011, "HSE06": -0.006, "PBEsol": -0.013, "LDA": -0.017}, "at_the_fault_r2SCAN": {"energy_for_each_cell_of_the_plane_meV": 32.7, "area_of_that_cell_ang2": 13.36, "on_the_coarser_mesh_mJ_per_m2": 39.0, "expansion_along_the_normal_ang": 0.023, "layers_by_cubic_or_hexagonal_stacking": "cccccchhcccccc", "nearest_inequivalent_atoms": [{"element": "As", "height_ang": -3.74, "stacking": "cubic", "neighbours_ang": "3 Ga at 2.424, 1 Ga at 2.449", "bader_charge_e": -0.78}, {"element": "Ga", "height_ang": -2.89, "stacking": "hexagonal", "neighbours_ang": "3 As at 2.424, 1 As at 2.459", "bader_charge_e": 0.78}, {"element": "As", "height_ang": -0.43, "stacking": "hexagonal", "neighbours_ang": "3 Ga at 2.424, 1 Ga at 2.459", "bader_charge_e": -0.78}, {"element": "Ga", "height_ang": 0.43, "stacking": "hexagonal", "neighbours_ang": "3 As at 2.424, 1 As at 2.458", "bader_charge_e": 0.78}, {"element": "As", "height_ang": 2.89, "stacking": "hexagonal", "neighbours_ang": "3 Ga at 2.423, 1 Ga at 2.458", "bader_charge_e": -0.78}, {"element": "Ga", "height_ang": 3.74, "stacking": "cubic", "neighbours_ang": "3 As at 2.423, 1 As at 2.448", "bader_charge_e": 0.78}]}, "perfect_crystal_r2SCAN": {"space_group": "F-43m (216)", "unstrained_cell_to_which_the_indices_refer": {"a_ang": 5.668, "b_ang": 5.668, "c_ang": 5.668, "alpha": 90.0, "beta": 90.0, "gamma": 90.0}, "bulk_modulus_at_fixed_shape_and_sites_GPa": 72, "unstrained_gap_eV": 0.96, "stress_xx_yy_zz_GPa_tension_positive": [-3.7, -3.7, 0.0], "atoms": [{"element": "As", "neighbours_ang": "3 Ga at 2.422, 1 Ga at 2.450", "bader_charge_e": -0.78}, {"element": "Ga", "neighbours_ang": "3 As at 2.422, 1 As at 2.450", "bader_charge_e": 0.78}]}, "structure_r2SCAN": {"space_group": "P3m1 (156)", "cell_ang": [[3.928, 0.0, 0.0], [1.964, 3.402, 0.0], [0.0, 0.0, 46.239]], "atoms_ang": ["Ga 0.000 0.000 -0.012", "As 0.000 0.000 2.438", "Ga 3.928 2.268 3.289", "As 3.928 2.268 5.739", "Ga 1.964 1.134 6.590", "As 1.964 1.134 9.040", "Ga 0.000 0.000 9.891", "As 0.000 0.000 12.341", "Ga 3.928 2.268 13.192", "As 3.928 2.268 15.642", "Ga 1.964 1.134 16.493", "As 1.964 1.134 18.941", "Ga 0.000 0.000 19.797", "As 0.000 0.000 22.256", "Ga 1.964 1.134 23.112", "As 1.964 1.134 25.571", "Ga 0.000 0.000 26.423", "As 0.000 0.000 28.871", "Ga 3.928 2.268 29.722", "As 3.928 2.268 32.172", "Ga 1.964 1.134 33.023", "As 1.964 1.134 35.473", "Ga 0.000 0.000 36.324", "As 0.000 0.000 38.774", "Ga 3.928 2.268 39.625", "As 3.928 2.268 42.075", "Ga 1.964 1.134 42.926", "As 1.964 1.134 45.376"]}, "run_times": ["r²SCAN relaxation of the perfect crystal, in the DFT code (2 atoms): 9 s on 8 vCPUs (AMD EPYC).", "r²SCAN relaxation of a fault, with single points of it and of the perfect crystal, in the DFT code (28 atoms): 143 s on 16 vCPUs (AMD EPYC).", "HSE06 single points on r²SCAN's structures, in the DFT code (28 atoms): 27 s on one H100.", "PBEsol search for the perfect crystal's volume, in the DFT code (2 atoms): 3 s on 8 vCPUs (AMD EPYC).", "PBEsol single points on r²SCAN's structures, in the DFT code (28 atoms): 86 s on 16 vCPUs (AMD EPYC).", "LDA search for the perfect crystal's volume, in the DFT code (2 atoms): 4 s on 8 vCPUs (AMD EPYC).", "LDA single points on r²SCAN's structures, in the DFT code (28 atoms): 84 s on 16 vCPUs (AMD EPYC).", "TASK single points on r²SCAN's structures, in the DFT code (28 atoms): 150 s on 16 vCPUs (AMD EPYC)."]}